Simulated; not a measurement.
{"step": "Al(CH3)2* + RuCl4* → Al(CH3)2Cl* + RuCl3*", "face": "RuAl(100)", "about": "Part of a network of reactions for the thermal atomic layer deposition of RuAl on itself. The slab was cut from the crystal at rev-vdW-DF2's lattice (a = 2.993 Å), and is 8.8 Å thick, with its lowest 57% of atoms held and Al outermost. In rev-vdW-DF2 it had the lowest surface energy of 8 endings of 5 low-index faces that aren't polar, each in its smallest cell, at chemical potentials midway between those of the film's equilibria with its two neighbouring solids. In rev-vdW-DF2's tests of this slab with Cl, CO and an adatom, a finer k-mesh than the energies' moved an energy of adsorption by up to 0.02 eV (0.9%), a wider cell (where the site was the same) by 0.02 eV (0.9%), and more held layers by 0.02 eV (1.2%), where the percentages are of those energies' mean size.", "method": "Plane-wave PAW DFT in our DFT code. rev-vdW-DF2 made the structures and vibrations, from starts that learned potentials proposed, and r²SCAN+rVV10, optB88-vdW and RPBE are single points on those structures. optB88-vdW is close kin to rev-vdW-DF2, so their agreement shows little, and RPBE has no dispersion, so it binds large fragments too weakly. A star marks what is adsorbed. Each fragment is alone in its cell on a clean face, where a film that grows is crowded and rough. Energies are electronic, with no zero-point energy unless they say so. The slab is Al72Ru54, with its lowest 72 atoms held, in a cell of 1.61 nm² by 25 Å, with a dipole correction. Its k-mesh is 2×2 shifted for structures and 3×3 for energies, which are extrapolated from a Gaussian smearing of 0.2 eV. Each energy had a search for lower electronic states. rev-vdW-DF2's also tested for a magnet, and the other methods have spin only where it found one. Wavenumbers are with the slab held still, so by the reduced mass the stretch of a bond to one of its atoms is too low, by up to about half where that atom is much the lighter. Reactants and products are each at their lowest found, and apart, from runs that aren't among those timed here. For a metal complex that any cycle doses, a whole silane, H2, O2, O3 and N2O, that is only among the forms in which it lands from the gas. Atoms count as bonded within 1.22 times the sum of their covalent radii plus 0.1 Å, and hollows of different stacking aren't told apart.", "search": "The learned potential PET-MAD began 18 scans and 40 guesses with the bonds half made, and refined the lowest, which it also tried at 24 other places. Another learned potential climbed from 32 copies of the lowest tops. DFT tried 3 of the lowest paths, and a lower one may exist. Moves between sites and conformers are taken to be faster than the step. One calculator jumped between all these structures, which is the likely cause of any warning on its trajectory's energy.", "known_errors": ["Against 15 barriers of small molecules on Ru, Rh, Ir and NiAl, derived from measurements (three are those of functionals that match molecular beams, one of them RPBE), the mean absolute error was 0.41 eV (46% of the mean size) in rev-vdW-DF2, 0.50 (55%) in r²SCAN+rVV10, 0.35 (39%) in optB88-vdW and 0.16 (18%) in RPBE. On average rev-vdW-DF2 put the 7 from the gas 0.56 eV (77%) too low, the 5 splittings on the surface 0.29 eV (31%) too low and the 3 recombinations 0.28 eV (22%) too high. In rev-vdW-DF2, 29 differences between them of over 0.2 eV (0.87 on average) were 58% off, and 86% had the right sign. So rev-vdW-DF2 missed our pass mark (0.2 eV and 25%, with differences under 50% off and 85% right in sign). RPBE met it. Trends between faces are barely tested. No measured case had a halogen, a precursor or a large ligand, or was on Mo or a silicide.", "In all 26 whole reactions that were checked against tabulated enthalpies (of metal halides, carbonyls and RuO₄), all four methods put the way from the gaseous precursor to the film too far uphill, by a mean 1.6 to 1.9 eV a molecule (47% to 57% of the mean size). Their spread doesn't show this error, and how it's shared among the steps is unknown.", "A random 162 steps were searched again on PET-MAD alone, about three times as hard and from another seed. In rev-vdW-DF2 its top was over 0.1 eV lower (about 14% of a typical barrier) in 24, and that much higher in 11. Only 10 of the lower ones were converged saddles that lead to the products, and those were at most 0.5 eV lower.", "As a test of the program alone, VASP made r²SCAN+rVV10 single points on the same structures for 1099 steps of smaller fragments without spin. Its barriers differed from our DFT code's by a mean 0.004 eV (0.6% of their mean size), and by at most 0.03."], "outcome": "The top is a saddle that was converged on DFT's forces, with a negative curvature along its mode. DFT relaxations from its two sides gave the structures before and after it. Those could stop at 0.05 eV/Å, so either may be a shelf and no true minimum.", "top_above_the_reactants_eV": {"rev-vdW-DF2": 0.15, "r²SCAN+rVV10": 0.26, "optB88-vdW": 0.1, "RPBE": 0.36, "range": "0.26 eV, 120% of their mean size (0.16 eV without RPBE)"}, "reaction_energy_eV": {"rev-vdW-DF2": -0.76, "r²SCAN+rVV10": -0.66, "optB88-vdW": -0.8, "RPBE": -0.85, "range": "0.19 eV, 25% of their mean size (0.14 eV without RPBE)", "signs": "agree"}, "rates": {"about": "By transition-state theory, at kT/h over the highest in free energy of the top and the two sides, with no tunnelling, diffusion or count of equivalent paths. Where two fragments meet, a constant is per site, and is to be multiplied by both coverages. The adsorbate's atoms vibrate harmonically on a rigid slab, with imaginary modes and those under 50 cm⁻¹ raised to that, which understates the entropy of what is loosely bound.", "°C": [200, 300, 400], "forward": {"rev-vdW-DF2_zero_point_change_to_the_top_eV": -0.02, "rev-vdW-DF2_prefactor_over_the_top_at_300_°C_per_s": "2.7e+12", "log10_rate_constant_per_s": {"rev-vdW-DF2": [11.0, 11.3, 11.5], "r²SCAN+rVV10": [9.9, 10.3, 10.7], "optB88-vdW": [11.6, 11.7, 11.9], "RPBE": [8.8, 9.5, 9.9], "range": [2.8, 2.2, 2.0], "range_without_RPBE": [1.7, 1.4, 1.2]}}, "backward": {"rev-vdW-DF2_zero_point_change_to_the_top_eV": -0.02, "rev-vdW-DF2_prefactor_over_the_top_at_300_°C_per_s": "1.8e+12", "log10_rate_constant_per_s": {"rev-vdW-DF2": [2.7, 4.4, 5.6], "r²SCAN+rVV10": [2.6, 4.3, 5.5], "optB88-vdW": [2.8, 4.5, 5.7], "RPBE": [-0.5, 1.8, 3.3], "range": [3.3, 2.7, 2.4], "range_without_RPBE": [0.2, 0.2, 0.2]}}}, "in_rev-vdW-DF2": {"apart": {"Al(CH3)2*": "Al to 4 Al and 1 Ru; C to 1 Al", "RuCl4*": "Ru to 4 Al; Cl to 1 Al (×4)", "Al(CH3)2Cl*": "Al to 4 Al and 1 Ru; C to 1 Al; Cl to 1 Al", "RuCl3*": "Ru to 4 Al and 1 Ru; Cl to 1 Al (×3)"}, "along_the_path": {"before": {"eV_against_the_top_on_the_structures_mesh": -0.06, "parting_Ru10–Cl11_Å": 2.46, "forming_Al1–Cl11_Å": 3.2, "bonded": "Al to 4 Al and 1 Ru; C to 1 Al; Ru to 2 Al; Cl to 1 Al (×4)"}, "top": {"eV_against_the_top_on_the_structures_mesh": 0.0, "parting_Ru10–Cl11_Å": 2.71, "forming_Al1–Cl11_Å": 2.71, "bonded": "Al to 4 Al and 1 Ru; C to 1 Al; Ru to 2 Al; Cl to 1 Al (×4)"}, "after": {"eV_against_the_top_on_the_structures_mesh": -0.99, "parting_Ru10–Cl11_Å": 4.71, "forming_Al1–Cl11_Å": 2.33, "bonded": "Al to 4 Al and 1 Ru; C to 1 Al; Ru to 4 Al and 1 Ru; Cl to 1 Al (×4)"}}, "at_the_top": {"bonds_to_the_slab_Å": {"Al1–Ru(s)": [2.54], "Al1–Al(s)": [2.58, 2.78, 2.93, 3.02], "C6–Al(s)": [2.31], "Ru10–Al(s)": [2.45, 2.49], "Cl11–Al(s)": [2.38], "Cl12–Al(s)": [2.43], "Cl13–Al(s)": [2.42], "Cl14–Al(s)": [2.42]}, "own_bonds_Å": {"Al1–C2": 1.97, "Al1–C6": 2.1, "Al1–Cl11": 2.71, "Ru10–Cl11": 2.71, "Ru10–Cl12": 2.47, "Ru10–Cl13": 2.5, "Ru10–Cl14": 2.45}, "bader_charge_e": -2.63, "bader_charges_e": {"Al1": 2.04, "C2": -0.71, "C6": -0.88, "Ru10": -0.2, "Cl11": -0.79, "Cl12": -0.71, "Cl13": -0.71, "Cl14": -0.71}, "work_function_eV": {"clean": 3.39, "with_it": 4.13}, "d_band_centre_of_the_bonded_atoms_when_clean_eV": -1.23, "moment_of_the_cell_μB": 0.22, "largest_move_of_a_slab_atom_Å": 0.47, "wavenumbers_cm-1": "170i 34 69 79 82 95 99 127 134 139 149 162 170 178 180 186 192 195 201 206 211 217 238 280 458 531 610 631 645 666 1181 1204 1378 1388 1390 1397 2900 2913 2952 2977 2994 3002", "structure_Å": "Al1 0.00 0.00 1.75; C2 0.52 -1.19 3.24; H3 1.62 -1.17 3.38; H4 0.06 -0.87 4.18; H5 0.24 -2.24 3.07; C6 0.30 1.94 2.47; H7 0.13 3.00 2.20; H8 1.34 1.90 2.83; H9 -0.38 1.80 3.33; Ru10 -5.23 0.74 1.96; Cl11 -2.60 0.26 2.45; Cl12 -5.38 3.18 2.30; Cl13 -7.68 1.04 2.35; Cl14 -5.09 -1.69 2.31; Ru(s) 0.04 -0.24 -0.78; Al(s) 2.33 -0.28 0.00; Al(s) -2.26 -0.22 0.14; Al(s) 0.04 -2.50 0.04; Al(s) 0.08 2.04 0.18; Al(s) -6.28 -0.27 0.00; Al(s) -4.18 1.85 0.00; Al(s) -6.20 3.91 0.14; Al(s) -8.35 1.78 0.14; Al(s) -4.25 -2.35 0.13"}}, "notes": ["Whatever has over nine atoms other than H, or touched its own image, is in a wider cell than the rest. Each energy is taken against its own cell's clean slab."], "doubts": ["Some of these results are doubtful; see the notes after them."], "notes_on_the_results": {"doubts": ["RuCl3* is 0.34 eV higher in rev-vdW-DF2 in the lowest pose found with no bond past the usual limit."]}, "run_times": ["a search for a fragment's poses with the learned potential PET-MAD (135 atoms): 609 s on 16 vCPUs (Intel Xeon).", "a search for a step's saddles with the learned potential PET-MAD (140 atoms): 2,044 s on 16 vCPUs (AMD EPYC).", "rev-vdW-DF2 search for a saddle and its ends in our DFT code, with the learned potential PET-MAD choosing the steps (140 atoms): 2,937 s on 16 vCPUs (AMD EPYC).", "rev-vdW-DF2 relaxation of a slab in our DFT code (126 atoms): 84 s on 16 vCPUs (AMD EPYC).", "rev-vdW-DF2 single point on a slab in our DFT code, with a search for lower electronic states, 2 runs (126 atoms): 44 to 513 s each on 16 vCPUs (AMD EPYC).", "r²SCAN+rVV10 single point on a slab in our DFT code, with a search for lower electronic states (126 atoms): 270 s on 16 vCPUs (AMD EPYC).", "optB88-vdW single point on a slab in our DFT code, with a search for lower electronic states (126 atoms): 91 s on 16 vCPUs (AMD EPYC).", "RPBE single point on a slab in our DFT code, with a search for lower electronic states (126 atoms): 62 s on 16 vCPUs (AMD EPYC).", "searches for saddles and their ends with a learned potential, and not DFT (140 atoms): 36 s on one shared H100.", "rev-vdW-DF2 single point on a slab in our DFT code, with a search for lower electronic states (140 atoms): 569 s on 32 vCPUs (Intel Xeon).", "r²SCAN+rVV10 single point on a slab in our DFT code, with a search for lower electronic states (140 atoms): 568 s on 32 vCPUs (Intel Xeon).", "optB88-vdW single point on a slab in our DFT code, with a search for lower electronic states (140 atoms): 506 s on 32 vCPUs (Intel Xeon).", "RPBE single point on a slab in our DFT code, with a search for lower electronic states (140 atoms): 420 s on 32 vCPUs (Intel Xeon).", "rev-vdW-DF2 force constants of an adsorbate by finite differences in our DFT code, 3 runs (140 atoms): 1,372 to 2,139 s each on 16 vCPUs (AMD EPYC, Intel Xeon)."]}